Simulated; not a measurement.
{"property": "core-level binding energies and their shifts (XPS)", "surface": "amorphous HfO₂ with 6.7 OH per nm²", "species": "SiMe2(NMe2)2 (bis(dimethylamino)dimethylsilane), adsorbed whole. 1 of its N is bonded to 1 Hf of the surface.", "structure_from": "r²SCAN+rVV10 in our DFT code relaxed it, after a search with a learned potential. It's the lowest structure found in which the adsorbate stays whole, and its reactions, which may lead lower, weren't searched for. In that functional it lies at -1.23 eV from the clean slab and the free adsorbate.", "series": ["Core levels after adsorption of SiMe2(NMe2)2 on hydroxylated amorphous oxides, changing the oxide", "Core levels after adsorption of SiMe2(NMe2)2 on hydroxylated HfO₂, changing its form and face"], "slab": "The slab was cut from a glass that the learned potential PET-MAD-S 1.6 quenched from the melt, and that r²SCAN+rVV10 relaxed to zero stress. Its lower part is held, and carries three split water molecules. That potential placed the water, and annealed the slab, and r²SCAN+rVV10 then chose among several forms. Here its cell has 63 O, 28 Hf, 32 H, Si, 6 C and 2 N in all, on 1.19 nm², which makes 0.84 of the added species per nm². This is one patch of 1.2 nm² of one glass, whose sites differ from each other and from other patches'.", "definition": "A binding energy is the energy that takes one electron out of that atom's core shell, with the other electrons relaxed and the nuclei held, as in the main line of an X-ray photoelectron spectrum (XPS). It counts from the clean face's vacuum level, with the substrate's own lines held where they are on the clean face, as spectra are aligned in practice. A measured spectrum counts from the sample's Fermi level, and so lies several eV lower, so it's the distances between the lines here, the substrate's included, that compare with one. A shift is this line less the other, so that a positive one is a higher binding energy. Its initial-state part is the change in the depth of the shell's Kohn–Sham level without a hole, and its final-state part is the rest, which is negative where the hole is better screened. Satellites, multiplets and vibrations are left out.", "method": "Plane-wave PAW DFT in VASP 6.6.1, in r²SCAN, HSE06 and PBEsol, all on that one structure, with a cutoff of 450 eV, real-space projectors, Gaussian smearing of 0.05 eV, the Γ point, and the Coulomb kernel cut off across the vacuum. The PAW files are O, Hf_sv_GW, H, Si_GW, C and N_GW. Each energy is the difference of two self-consistent total energies, with and without the hole (ΔSCF). The hole is spherical and has no spin, and the rest of the core is frozen. The runs have no spin. The electron leaves the slab. Our own classical correction turns the thin slab, with a hole in every cell, into a thick solid with one hole. It treats the hole as a charge in a layered dielectric (after Komsa and Pasquarello, Phys. Rev. Lett. 110, 095505, 2013), whose permittivity is the slab's own answer to a field in r²SCAN. With a hole the bands' fillings are held, with few or no empty bands, so VASP's warnings of too few bands and of their order are expected. The energy is minimised until a step gains under 3 meV, or for at most 16 steps (twice, if those still gain over 30), in PBEsol from the ground state's orbitals, and then in each other functional from the last one's. That aims at the state which grows out of the ground state, though where the hole pulls an empty level down, electrons can drift into it. Charges are Bader's, from critic2, and count the hole's own. They're only a rough guide to a shift, since a hole makes its atom's basin swell, and the border between two atoms of one element moves easily. So a species' gain of Bader electrons overstates what the hole draws from the slab, most of all where its atom is bonded to the surface. A bond here is a distance within about 0.4 Å of the sum of two covalent radii.", "scale": "The calculation gives only differences, so each functional is made to match one measured line of each element, which no shift depends on: Si 2p3/2 at 107.1 eV in SiH4 gas (our estimate from the 107.3 eV that Ozaki et al., 2016 give for Si 2p, which we take for the doublet's centre); N 1s at 405.52 eV in NH3 gas (as given by Jana and Herbert, 2023); C 1s at 290.84 eV in CH4 gas (as given by Wang and Chong, 2025); Hf 4f7/2 at 14.2 eV from the Fermi level in hafnium (as given by the X-Ray Data Booklet), with HSE06 made to match r²SCAN on HfCl4 gas instead; O 1s at 539.9 eV in H2O gas (as given by Ozaki et al., 2016). ", "known_errors": "Our lab check was on OH, water and small molecules on oxides, half of them on TiO₂. r²SCAN missed 14 measured shifts between two lines of one element in one sample by 0.30 eV on average, or 11% of their mean size (HSE06 by 0.31 eV and PBEsol by 0.29 eV), and by 1.1 at most, and had the right sign in 14 of the 14 of 0.2 eV or more. It missed 4 distances between lines of unlike elements by 0.34 eV on average, or 0.16% (HSE06 by 0.26 eV and PBEsol by 0.53 eV), and by 0.5 at most. That met our own marks. It had no case like this one, with such a species on this sort of substrate, so these values' errors may be larger. A transition metal's own line in a compound is less sure: r²SCAN missed 6 measured shifts of Ti, Cr, Fe and Co between gases by 0.45 eV on average, or 18% (HSE06 by 0.30 eV). The scale of Hf is set in a metallic crystal, and carries over to other materials less well. On such scales r²SCAN's binding energies of gases were off from measurements by -0.1 to +0.1 eV for Sn, -1.2 to -0.3 eV for Ti, -1.1 to -0.3 eV for Cr, +0.3 to +0.4 eV for Fe and +0.2 to +0.9 eV for Co (at most 0.3%), and no other element was tested. A distance between such a line and another element's has that error too, and shifts between like compounds should be surer. On the molecules by which we chose the PAW files, r²SCAN's shifts differed on average from those of all-electron PySCF, whose whole core relaxes, by 0.18 eV for Si (7%; 6 molecules; 0.11 eV in the final-state part alone), 0.04 eV for N (1%; 8 molecules; 0.02 eV in the final-state part alone), 0.05 eV for C (1%; 10 molecules; 0.03 eV in the final-state part alone), 0.04 eV for Hf (2%; 3 molecules; 0.25 eV in the final-state part alone) and 0.03 eV for O (2%; 8 molecules; 0.05 eV in the final-state part alone). In tests on a few insulators and semiconductors, a line moved by 0.03 eV on average and 0.16 at most with the holes twice as far apart, at the same coverage (21 holes, in PBEsol); by 0.03 eV on average and 0.10 at most with a thicker slab (9 holes, in PBEsol); by 0.01 eV on average and 0.08 at most with a finer k-mesh (15 holes, in PBEsol); by 0.03 eV on average and 0.13 at most with a cutoff of 600 eV and exact projectors (9 holes, in r²SCAN). Between our thin slabs of one compound, the distance of the substrate's own lines from each other varies by up to about 0.4 eV (0.7 in SrTiO₃). No shift of a surface species from a free molecule was checked against measurements, and such a one also has the error of the face's vacuum level. The lines are for this coverage, and include the field of the species in the other cells. In three PBEsol tests outside metals, a quarter of the coverage moved a line by 0.14 to 0.37 eV, or 14 to 27% of the species' change to the vacuum level. A line also depends on its structure: bonds 0.02 Å shorter moved one molecule's Hf 4f by 0.22 eV.", "substrate": {"about": "Its own lines are of a hole on one atom near the clean slab's middle, which is only 6 Å under its outermost atoms, moved by their initial-state shifts to the mean of that element's atoms there.", "binding_energy_eV": {"Hf 4f7/2": {"r²SCAN": 20.53, "HSE06": 20.5, "PBEsol": 20.19}, "O 1s": {"r²SCAN": 534.35, "HSE06": 534.35, "PBEsol": 534.51}}, "standard_deviation_of_those_atoms'_levels_in_r²SCAN_eV": {"Hf": 0.2, "O": 0.3}, "electronic_permittivity_in_the_slab's_middle_in_r²SCAN": 4.4, "change_of_the_vacuum_level_from_the_clean_face's_in_r²SCAN_eV": -0.33}, "lines": [{"line": "Si 2p3/2", "atom": "Si1", "which_is": "Si in SiMe2(NMe2)2, bonded to 2 N and 2 C", "atoms_like_it_with_itself": 1, "bond_lengths_ang": {"N": [1.71, 1.81], "C": [1.85, 1.88]}, "height_over_the_clean_face's_outermost_heavy_atom_ang": 0.4, "binding_energy_eV": {"r²SCAN": 105.57, "HSE06": 105.62, "PBEsol": 105.46}, "shifts": [{"from": "free SiMe2(NMe2)2's Si bonded to 2 N and 2 C", "eV": {"r²SCAN": -0.37, "HSE06": -0.35, "PBEsol": -0.44}, "initial-state_part_in_r²SCAN_eV": 0.61, "final-state_part_in_r²SCAN_eV": -0.98}], "in_r²SCAN": {"bader_charge_without_and_with_the_hole_e": [2.92, 2.35], "species'_gain_of_bader_electrons_with_the_hole": 0.1, "correction_for_the_hole's_images_already_included_eV": 3.0}}, {"line": "N 1s", "atom": "N2", "which_is": "N in SiMe2(NMe2)2, bonded to 2 C and Si, and to Hf of the surface", "atoms_like_it_with_itself": 1, "bond_lengths_ang": {"C": [1.48, 1.48], "Si": [1.81], "surface Hf": [2.66]}, "height_over_the_clean_face's_outermost_heavy_atom_ang": -1.0, "binding_energy_eV": {"r²SCAN": 403.31, "HSE06": 403.38, "PBEsol": 403.37}, "shifts": [{"from": "free SiMe2(NMe2)2's N bonded to 2 C and Si", "eV": {"r²SCAN": -0.34, "HSE06": -0.3, "PBEsol": -0.44}, "initial-state_part_in_r²SCAN_eV": 1.06, "final-state_part_in_r²SCAN_eV": -1.4}], "in_r²SCAN": {"bader_charge_without_and_with_the_hole_e": [-1.47, -1.31], "species'_gain_of_bader_electrons_with_the_hole": 0.14, "correction_for_the_hole's_images_already_included_eV": 2.83}}, {"line": "C 1s", "atom": "C3", "which_is": "C in SiMe2(NMe2)2, bonded to 3 H and N", "atoms_like_it_with_itself": 4, "bond_lengths_ang": {"H": [1.08, 1.09, 1.1], "N": [1.48]}, "height_over_the_clean_face's_outermost_heavy_atom_ang": -0.7, "binding_energy_eV": {"r²SCAN": 289.93, "HSE06": 289.97, "PBEsol": 289.82}, "shifts": [{"from": "free SiMe2(NMe2)2's C bonded to 3 H and N", "eV": {"r²SCAN": -1.11, "HSE06": -1.08, "PBEsol": -1.19}, "initial-state_part_in_r²SCAN_eV": 0.16, "final-state_part_in_r²SCAN_eV": -1.27}], "in_r²SCAN": {"bader_charge_without_and_with_the_hole_e": [0.25, -0.79], "species'_gain_of_bader_electrons_with_the_hole": 0.11, "range_of_the_like_atoms'_initial-state_shifts_from_this_one_eV": [0.0, 0.36], "correction_for_the_hole's_images_already_included_eV": 2.83}}, {"line": "N 1s", "atom": "N4", "which_is": "N in SiMe2(NMe2)2, bonded to 2 C and Si", "atoms_like_it_with_itself": 1, "bond_lengths_ang": {"C": [1.45, 1.45], "Si": [1.71]}, "height_over_the_clean_face's_outermost_heavy_atom_ang": 1.2, "binding_energy_eV": {"r²SCAN": 403.25, "HSE06": 403.28, "PBEsol": 403.34}, "shifts": [{"from": "free SiMe2(NMe2)2's N bonded to 2 C and Si", "eV": {"r²SCAN": -0.41, "HSE06": -0.4, "PBEsol": -0.47}, "initial-state_part_in_r²SCAN_eV": 0.48, "final-state_part_in_r²SCAN_eV": -0.89}], "in_r²SCAN": {"bader_charge_without_and_with_the_hole_e": [-1.57, -1.34], "species'_gain_of_bader_electrons_with_the_hole": 0.08, "correction_for_the_hole's_images_already_included_eV": 3.1}}, {"line": "C 1s", "atom": "C5", "which_is": "C in SiMe2(NMe2)2, bonded to 3 H and Si", "atoms_like_it_with_itself": 2, "bond_lengths_ang": {"H": [1.09, 1.09, 1.09], "Si": [1.85]}, "height_over_the_clean_face's_outermost_heavy_atom_ang": -0.2, "binding_energy_eV": {"r²SCAN": 288.66, "HSE06": 288.7, "PBEsol": 288.64}, "shifts": [{"from": "free SiMe2(NMe2)2's C bonded to 3 H and Si", "eV": {"r²SCAN": -0.92, "HSE06": -0.9, "PBEsol": -0.99}, "initial-state_part_in_r²SCAN_eV": 0.19, "final-state_part_in_r²SCAN_eV": -1.11}], "in_r²SCAN": {"bader_charge_without_and_with_the_hole_e": [-0.79, -1.42], "species'_gain_of_bader_electrons_with_the_hole": 0.09, "range_of_the_like_atoms'_initial-state_shifts_from_this_one_eV": [0.0, 0.25], "correction_for_the_hole's_images_already_included_eV": 2.91}}, {"line": "Hf 4f7/2", "atom": "Hf6", "which_is": "surface Hf bonded to 6 O, and to N of the species", "atoms_like_it_with_itself": 1, "bond_lengths_ang": {"O": [2.02, 2.06, 2.06, 2.11, 2.23, 2.3], "species N": [2.66]}, "height_over_the_clean_face's_outermost_heavy_atom_ang": -3.2, "binding_energy_eV": {"r²SCAN": 20.8, "HSE06": 20.79, "PBEsol": 20.42}, "shifts": [{"from": "the substrate's own line", "eV": {"r²SCAN": 0.27, "HSE06": 0.3, "PBEsol": 0.23}, "initial-state_part_in_r²SCAN_eV": 0.27, "final-state_part_in_r²SCAN_eV": 0.0}], "in_r²SCAN": {"bader_charge_without_and_with_the_hole_e": [2.62, 2.75], "correction_for_the_hole's_images_already_included_eV": 2.53}}], "agreement_of_the_functionals": {"shifts_whose_sign_they_agree_on": 6, "shifts_whose_sign_they_disagree_on": 0, "their_mean_span": "0.09 eV, or 16% of the shifts' mean size"}, "clean_face's_top_atoms'_binding_energies_in_r²SCAN_eV": ["Hf bonded to 6 O, 3.3 Å deep: 20.79", "Hf bonded to 7 O, 3.3 Å deep: 20.74"], "structure": {"about": "In Å, with z along the outward normal. The atoms with lines are numbered, and the rest of the species and the slab's nearest atoms follow.", "cell_ang": [[11.045, 0.0, 0.0], [-0.301, 10.819, 0.0], [0.0, 0.0, 26.0]], "atoms": ["Si1 0.00 0.00 0.00", "N2 -0.05 1.15 -1.40", "C3 -0.89 2.32 -1.08", "N4 -1.50 -0.15 0.81", "C5 0.58 -1.65 -0.61", "Hf6 -0.94 0.02 -3.63", "C 1.23 0.70 1.23", "H 1.16 0.13 2.16", "H 2.26 0.61 0.86", "H 1.07 1.75 1.47", "H 1.55 -1.55 -1.12", "H -0.13 -2.14 -1.28", "H 0.73 -2.32 0.24", "C 1.30 1.66 -1.66", "H -0.95 2.99 -1.94", "H -1.90 2.01 -0.82", "H -0.48 2.89 -0.23", "H 1.28 2.28 -2.56", "H 2.01 0.85 -1.82", "H 1.66 2.30 -0.84", "C -2.01 0.87 1.71", "C -2.43 -1.24 0.65", "H -1.27 1.66 1.87", "H -2.26 0.43 2.69", "H -2.92 1.34 1.32", "H -2.03 -2.01 -0.02", "H -3.39 -0.90 0.22", "H -2.65 -1.71 1.62", "O -1.90 -0.50 -5.34", "O -0.03 1.57 -4.64", "O 1.06 -0.48 -3.58", "O -2.52 -0.34 -2.29", "O -2.33 1.76 -3.77", "O -4.05 2.59 -1.27", "O -0.65 -2.23 -4.03", "H -2.70 -1.28 -2.09", "O -2.00 -3.41 -1.95", "O 2.08 3.00 -4.74", "H -2.57 -3.94 -1.38", "H -4.51 2.48 -0.43", "O 3.71 1.07 -3.85", "O -0.30 -6.29 -4.10", "H 3.79 4.01 -1.38", "O 3.43 -2.35 -3.04", "Hf 1.89 0.90 -4.95", "O 0.86 -4.16 -3.29", "Hf -4.00 1.19 -2.88", "O 2.89 4.88 -3.11", "O -2.69 -5.75 -3.04", "Hf 4.01 3.16 -3.79", "H -6.11 -0.28 -1.48", "O 4.48 3.41 -1.69"]}, "run_times": ["the ground state of a slab in VASP, in PBEsol and then r²SCAN and then HSE06, with its answer to a field (132 atoms): 2,389 s on 16 vCPUs (AMD EPYC).", "a core hole of a slab in VASP, in PBEsol and then r²SCAN and then HSE06, 6 runs (132 atoms): 1,264 to 1,631 s each on 16 vCPUs (AMD EPYC, Intel Xeon)."]}